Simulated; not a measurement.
{"material": "amorphous SiO₂/largely crystalline HfO₂ with an oxide layer of 75% Li and 25% Mo", "family": "dipole layers between amorphous silica and largely crystalline hafnia", "design": {"dopant": "Mo", "codopant": "Li", "share": 75}, "added_cations_1e14_per_cm2": {"Li": 5.44, "Mo": 1.81}, "method": "Learned potentials made this structure. NEP89 quenched the two films, and PET-MAD relaxed them, and then, with every mass set to 25 u, melted the middle of the stack at 5000 K, held it at 3200 K for 4.5 ps, cooled it to 1400 K in 9 ps and then to 100 K, and relaxed it. r²SCAN at 500 eV (PAW, Γ point, dipole correction) then relaxed it for up to 12 steps, towards 0.12 eV/Å. Atoms tagged 0 stayed where the potentials put them, and those tagged 2 moved as one body. The undoped stacks' and crystalline oxides' values were calculated beforehand in the DFT code, with the same PAW files. A threshold shift is the vacuum step of a blank, which is the same stack with a layer of HfO₂, less this stack's.", "check_against_measurements": "This method missed its check: for six elements, differences between mean shifts were 0.32 V off, where 0.25 was allowed and predicting no change gives 0.44. That supports a large change's direction, and not its size. The other quantities are unchecked. No measured shift was compared for Li. No measured shift was compared for Mo.", "limits": "There is no silicon channel, gate metal or fixed charge, and the layer was put at the interface by hand. The potentials have no explicit long-range electrostatics. PET-MAD's energies favour large dipoles more than r²SCAN's do, so it probably exaggerates differences between layers. The slab's free faces can set its gap. The melt's height is fixed by an assumed volume for each oxide, which the added thickness mostly repeats.", "note": "This is one small glass. Its step scatters from glass to glass by 0.6 to 1.2 V, depending on the layer, so only the mean of many is a prediction. A state's shares are as the DFT code divides it among the atoms, and another division would give other shares.", "zero_of_the_shifts": "The blank only adds HfO₂ to HfO₂, which should shift nothing, yet its vacuum step lies 0.26 ± 0.05 V from that of the stack with no layer, for an unknown cause. So the zero of these shifts is unsure by about that much, and those from the blank were mostly more negative than the measured ones.", "threshold_shift_of_all_cells_V": {"mean": -0.818, "standard_error": 0.082, "cells": 128, "mean_from_the_stack_with_no_layer": -0.553}, "r2SCAN": {"vacuum_step_hafnia_less_silica_eV": 0.216, "slab_gap_eV": 2.702, "highest_filled_state_shares": {"O": 0.92, "Si": 0.0, "Hf": 0.06, "Li": 0.02, "Mo": 0.0}, "lowest_empty_state_shares": {"O": 0.37, "Si": 0.02, "Hf": 0.02, "Li": 0.01, "Mo": 0.58}, "threshold_shift_V": -1.242, "largest_force_left_eV_per_angstrom": 0.111, "dopants": {"Li": {"effective_coordination_number": 3.2, "oxygen_bond_angstrom": 1.949, "share_of_its_oxygens_on_Si": 0.21, "share_of_its_oxygens_on_Hf": 0.84}, "Mo": {"effective_coordination_number": 4.11, "oxygen_bond_angstrom": 1.79, "share_of_its_oxygens_on_Si": 0.22, "share_of_its_oxygens_on_Hf": 0.44}}, "Si_O_Si_bridges": 44, "oxygens_on_one_Si": 7, "O_O_bonds": 0}, "structure_from_the_learned_potentials": {"cell_angstrom": [10.5, 10.5, 28.0], "elements": "O Si O Si O O O O O O Si O Si O O O O Si O Si O O O Si O O Si O O O O Si Si Si O O Si O Si O O O O O O O Si Si Si O Si O Si Si O Si O O O O Si O Si Si O O O O O O Si O O Hf O O O O O O O Hf O O Hf O O Hf Hf Hf Hf O O O O O Hf O O O O O Hf O Hf Hf Hf O Hf O Hf Hf O O O Hf O Hf Hf O O O O Hf O O O O O O Hf O O Hf O O Hf O O Hf Hf O O O O O Li Li Li Li O O Mo O O O Li O Mo Li O", "tags": "10001100010110110101101110011001111100011100111000100111100001000000010011211212221112221112221121211221212112211211211221221222211222112112221111111111111111111", "positions_angstrom": [[1.088, 3.091, 10.221], [8.499, 0.38, 6.292], [6.005, 5.307, 7.884], [9.253, 5.872, 6.827], [7.142, 2.096, 11.876], [6.926, 3.642, 9.795], [2.183, 1.842, 8.072], [8.112, 10.235, 7.735], [0.698, 2.908, 6.152], [6.135, 0.343, 9.863], [9.8, 2.844, 6.999], [8.531, 6.73, 10.699], [0.99, 1.845, 9.205], [5.594, 0.103, 7.265], [2.713, 4.64, 11.561], [0.448, 9.549, 12.257], [1.512, 9.627, 7.741], [6.39, 9.482, 10.81], [10.091, 1.973, 8.336], [8.764, 7.735, 9.484], [4.337, 4.139, 9.539], [7.318, 10.379, 5.28], [9.133, 0.559, 10.844], [4.194, 4.841, 11.006], [7.256, 9.899, 12.083], [7.854, 5.862, 5.994], [1.434, 7.113, 5.977], [1.117, 0.273, 19.19], [2.899, 8.34, 9.662], [1.994, 0.681, 5.712], [9.397, 4.352, 7.365], [10.429, 10.055, 10.8], [1.561, 3.223, 14.466], [1.208, 4.04, 11.537], [9.183, 6.636, 13.314], [3.095, 9.676, 14.226], [5.011, 2.874, 6.077], [5.503, 6.865, 5.776], [4.252, 7.87, 5.784], [7.221, 8.71, 9.502], [4.39, 6.434, 10.824], [1.043, 0.458, 10.041], [9.069, 6.907, 8.09], [4.816, 9.271, 5.068], [9.93, 8.798, 9.838], [5.004, 8.846, 11.183], [6.898, 3.639, 11.447], [2.5, 8.381, 8.133], [2.096, 2.129, 6.468], [8.59, 2.023, 6.269], [3.701, 7.878, 11.0], [5.71, 4.23, 5.496], [5.738, 3.947, 8.76], [9.122, 5.811, 11.964], [8.085, 4.544, 12.02], [8.128, 0.837, 12.092], [0.083, 5.206, 11.488], [1.685, 7.072, 7.597], [0.053, 6.23, 5.859], [9.991, 10.393, 5.986], [1.025, 9.971, 6.211], [5.42, 4.201, 11.869], [6.66, 10.376, 8.447], [6.28, 5.552, 6.283], [3.852, 8.416, 7.251], [5.303, 1.534, 5.195], [3.381, 3.003, 6.042], [5.571, 2.79, 7.621], [1.128, 8.597, 5.382], [1.086, 3.197, 12.897], [5.718, 0.02, 5.642], [2.946, 6.941, 5.292], [4.712, 2.413, 19.255], [8.211, 9.341, 17.317], [6.346, 9.191, 21.112], [5.822, 5.083, 17.15], [2.779, 8.207, 17.105], [6.343, 3.944, 21.113], [9.967, 8.26, 17.368], [8.096, 3.618, 22.924], [8.096, 8.869, 22.925], [4.594, 5.058, 21.407], [3.151, 3.346, 14.776], [10.414, 3.011, 18.082], [9.621, 1.464, 18.862], [9.844, 9.192, 21.108], [1.102, 1.176, 22.872], [8.094, 10.307, 21.398], [9.79, 0.63, 15.133], [2.99, 1.476, 18.829], [1.133, 4.37, 17.299], [9.848, 1.217, 20.917], [4.596, 1.176, 22.871], [2.842, 3.945, 21.114], [2.921, 0.225, 17.179], [1.176, 5.385, 19.179], [4.596, 10.306, 21.399], [7.885, 2.48, 18.696], [1.093, 3.616, 22.932], [2.665, 8.045, 12.178], [0.688, 9.641, 15.115], [6.345, 6.468, 20.922], [2.844, 7.722, 22.503], [8.136, 5.346, 19.294], [2.844, 2.469, 22.499], [4.523, 4.782, 15.576], [9.845, 2.471, 22.5], [9.933, 5.548, 17.197], [1.134, 9.362, 17.604], [1.09, 8.869, 22.926], [1.095, 5.056, 21.406], [9.796, 6.715, 18.721], [4.519, 10.39, 19.227], [2.847, 1.222, 20.911], [8.082, 10.441, 19.208], [2.899, 6.687, 18.735], [4.591, 3.616, 22.927], [6.307, 6.184, 18.707], [4.474, 9.369, 17.526], [9.848, 3.941, 21.113], [8.088, 1.179, 22.869], [2.586, 3.027, 17.783], [1.101, 6.428, 22.875], [1.094, 10.308, 21.398], [4.819, 7.703, 18.531], [2.849, 6.472, 20.919], [2.843, 9.196, 21.117], [9.844, 6.468, 20.922], [8.097, 6.428, 22.877], [9.878, 0.278, 17.234], [6.295, 1.335, 18.756], [6.343, 1.218, 20.913], [4.596, 8.865, 22.925], [6.346, 7.72, 22.504], [4.407, 6.396, 14.752], [5.585, 2.166, 16.875], [9.845, 7.724, 22.501], [6.29, 10.174, 17.241], [4.474, 5.357, 19.378], [6.343, 2.47, 22.497], [8.097, 5.058, 21.404], [4.595, 6.425, 22.881], [8.426, 9.535, 15.363], [7.713, 7.603, 18.184], [1.009, 1.802, 15.058], [1.209, 7.93, 19.054], [2.776, 1.03, 15.379], [2.914, 7.008, 15.63], [10.386, 6.031, 14.742], [8.424, 8.225, 13.985], [8.286, 2.016, 15.772], [9.014, 0.99, 13.376], [1.691, 8.851, 13.66], [6.109, 3.73, 14.618], [0.819, 4.426, 15.258], [2.913, 5.54, 17.028], [8.684, 4.058, 17.932], [5.982, 0.897, 14.365], [6.536, 2.163, 15.352], [4.361, 3.905, 18.259], [1.487, 7.298, 14.411]]}, "structure_after_r2SCAN": {"cell_angstrom": [10.5, 10.5, 28.0], "elements": "O Si O Si O O O O O O Si O Si O O O O Si O Si O O O Si O O Si O O O O Si Si Si O O Si O Si O O O O O O O Si Si Si O Si O Si Si O Si O O O O Si O Si Si O O O O O O Si O O Hf O O O O O O O Hf O O Hf O O Hf Hf Hf Hf O O O O O Hf O O O O O Hf O Hf Hf Hf O Hf O Hf Hf O O O Hf O Hf Hf O O O O Hf O O O O O O Hf O O Hf O O Hf O O Hf Hf O O O O O Li Li Li Li O O Mo O O O Li O Mo Li O", "tags": "10001100010110110101101110011001111100011100111000100111100001000000010011211212221112221112221121211221212112211211211221221222211222112112221111111111111111111", "positions_angstrom": [[1.07, 3.086, 10.191], [8.499, 0.38, 6.292], [6.005, 5.307, 7.884], [9.253, 5.872, 6.827], [7.077, 2.034, 11.825], [6.934, 3.615, 9.768], [2.183, 1.842, 8.072], [8.112, 10.235, 7.735], [0.698, 2.908, 6.152], [6.081, 0.288, 9.853], [9.8, 2.844, 6.999], [8.55, 6.681, 10.683], [0.986, 1.826, 9.204], [5.594, 0.103, 7.265], [2.714, 4.449, 11.646], [0.351, 9.469, 12.202], [1.512, 9.627, 7.741], [6.344, 9.412, 10.778], [10.091, 1.973, 8.336], [8.749, 7.712, 9.485], [4.333, 4.125, 9.538], [7.318, 10.379, 5.28], [9.093, 0.554, 10.81], [4.153, 4.773, 11.032], [7.234, 9.824, 12.027], [7.854, 5.862, 5.994], [1.434, 7.113, 5.977], [0.641, -0.08, 19.204], [2.868, 8.321, 9.665], [1.994, 0.681, 5.712], [9.397, 4.352, 7.365], [10.384, 10.037, 10.776], [1.255, 2.961, 14.452], [1.174, 3.944, 11.568], [9.077, 6.54, 13.308], [2.787, 9.488, 14.466], [5.011, 2.874, 6.077], [5.503, 6.865, 5.776], [4.252, 7.87, 5.784], [7.201, 8.662, 9.476], [4.242, 6.372, 10.86], [1.017, 0.442, 10.037], [9.069, 6.907, 8.09], [4.816, 9.271, 5.068], [9.892, 8.8, 9.784], [4.978, 8.754, 11.153], [6.891, 3.586, 11.418], [2.5, 8.381, 8.133], [2.096, 2.129, 6.468], [8.59, 2.023, 6.269], [3.62, 7.847, 11.031], [5.71, 4.23, 5.496], [5.738, 3.947, 8.76], [9.116, 5.74, 11.949], [8.114, 4.446, 11.971], [8.066, 0.778, 12.051], [0.104, 5.168, 11.517], [1.685, 7.072, 7.597], [0.053, 6.23, 5.859], [9.991, 10.393, 5.986], [1.025, 9.971, 6.211], [5.436, 4.188, 11.846], [6.66, 10.376, 8.447], [6.28, 5.552, 6.283], [3.852, 8.416, 7.251], [5.303, 1.534, 5.195], [3.381, 3.003, 6.042], [5.571, 2.79, 7.621], [1.128, 8.597, 5.382], [0.924, 3.01, 12.846], [5.718, 0.02, 5.642], [2.946, 6.941, 5.292], [4.25, 2.035, 19.167], [7.772, 9.008, 17.27], [5.868, 8.824, 21.084], [5.42, 4.692, 17.175], [2.279, 7.818, 17.13], [5.865, 3.578, 21.086], [9.518, 7.898, 17.286], [7.618, 3.251, 22.896], [7.618, 8.503, 22.897], [4.116, 4.692, 21.379], [2.839, 3.03, 14.8], [9.912, 2.654, 18.014], [9.142, 1.121, 18.852], [9.366, 8.826, 21.081], [0.624, 0.809, 22.844], [7.616, 9.94, 21.371], [9.422, 0.423, 15.178], [2.516, 1.09, 18.816], [0.673, 4.006, 17.288], [9.37, 0.851, 20.89], [4.118, 0.809, 22.843], [2.364, 3.579, 21.086], [2.425, -0.157, 17.186], [0.709, 5.013, 19.133], [4.118, 9.939, 21.372], [7.394, 2.102, 18.663], [0.615, 3.249, 22.904], [2.616, 8.076, 12.215], [0.234, 9.372, 14.939], [5.867, 6.102, 20.894], [2.366, 7.355, 22.476], [7.68, 4.987, 19.256], [2.366, 2.102, 22.471], [4.146, 4.499, 15.603], [9.367, 2.105, 22.472], [9.485, 5.208, 17.131], [0.665, 8.985, 17.665], [0.612, 8.502, 22.898], [0.617, 4.69, 21.379], [9.298, 6.352, 18.669], [4.052, 10.005, 19.185], [2.369, 0.856, 20.884], [7.627, 10.07, 19.153], [2.442, 6.316, 18.728], [4.112, 3.249, 22.9], [5.855, 5.844, 18.703], [4.0, 8.987, 17.472], [9.37, 3.574, 21.085], [7.61, 0.812, 22.841], [2.083, 2.635, 17.774], [0.623, 6.062, 22.848], [0.615, 9.942, 21.371], [4.361, 7.336, 18.484], [2.371, 6.105, 20.892], [2.365, 8.83, 21.089], [9.366, 6.101, 20.894], [7.618, 6.061, 22.85], [9.467, -0.069, 17.238], [5.818, 0.946, 18.7], [5.865, 0.852, 20.885], [4.118, 8.499, 22.897], [5.868, 7.353, 22.476], [4.029, 6.141, 14.832], [5.166, 1.721, 16.752], [9.367, 7.358, 22.473], [5.824, 9.752, 17.203], [4.005, 5.004, 19.353], [5.865, 2.104, 22.469], [7.619, 4.691, 21.376], [4.117, 6.059, 22.854], [8.025, 9.367, 15.334], [7.271, 7.245, 18.13], [0.671, 1.559, 15.053], [0.699, 7.565, 19.077], [2.446, 0.826, 15.48], [2.468, 6.639, 15.657], [10.057, 5.792, 14.828], [8.314, 8.111, 13.96], [7.918, 1.825, 15.765], [8.89, 0.908, 13.369], [1.464, 8.688, 13.69], [5.741, 3.505, 14.609], [0.498, 4.17, 15.216], [2.499, 5.153, 17.031], [8.168, 3.686, 17.841], [5.772, 0.718, 14.147], [6.178, 1.914, 15.282], [3.842, 3.555, 18.245], [1.26, 7.08, 14.297]]}, "run_times": ["melt and quench of 2 cells with the learned potential PET-MAD, 64 runs (161 atoms): 2,026 to 5,312 s each on 4 vCPUs (AMD EPYC, Intel Xeon).", "r²SCAN relaxation, 128 runs (161 atoms): 101 to 1,311 s each on 16 vCPUs (AMD EPYC, Intel Xeon).", "HSE06 single point, 4 runs (161 atoms): 416 to 1,036 s each on 16 vCPUs (AMD EPYC, Intel Xeon)."]}